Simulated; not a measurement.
{"formula": "TiRhPdSn", "space_group": "I-4m2", "property": "a calculation that gave no result", "of": {"calculation": "magnetocrystalline anisotropy", "settings": {"functional": "r2SCAN", "self-consistent": false}}, "method": {"name": "magnetocrystalline anisotropy, for the crystal as relaxed in r²SCAN", "program": "dft"}, "notes": ["The remaining notes are on the crystal's structure and ground state.", "r²SCAN can give a metal moments that are too large, or that the real one lacks, and can choose the wrong order."], "structure": {"cell": {"a": 4.141, "c": 7.454}, "sites": [["Ti", "2a", 0, 0, 0], ["Rh", "2c", 0, 0.5, 0.25], ["Pd", "2d", 0, 0.5, 0.75], ["Sn", "2b", 0, 0, 0.5]], "relaxed_in": "r²SCAN", "starting_structure": "a calculated one from the Alexandria database"}, "ground_state": {"method": "r²SCAN", "program": "dft", "energy_above_hull_meV_per_atom": 46, "magnetic_order": "ferromagnetic"}, "notes_on_the_results": {"notes": ["The anisotropy is not settled, since the spins' response to spin–orbit coupling could not be solved."]}, "run_times": {"this_calculation": ["r²SCAN single point with force-theorem magnetic anisotropy, stopped by an error (4 atoms, 600 k-points, spin-polarised): 17 s on 16 vCPUs (AMD EPYC)."]}}